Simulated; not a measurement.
{"formula": "C10H12CdN10O12", "space_group": "P-1", "property": "orbital make-up of the electronic states", "method": {"name": "r²SCAN+rVV10, with Löwdin's projections of the states", "program": "our DFT code", "known_error": "In our tests on 61 crystals, our DFT code and VASP agreed within 0.05 eV on a centre and 1 point on a share nine times in ten, but another choice of orbitals often changes a share by 10 to 60% of itself, and typically moves a centre by 0.1 eV, or by 0.3 for an early metal's d and 0.7 for a metal's p."}, "notes": ["Our DFT code projects the states on free atoms' orbitals, made orthogonal by Löwdin's method, and our own script averages over energy, so counts and shares are approximate.", "A shell's centre is the mean energy of the middle 80% of its filled states, over all its element's atoms, and its marks are the means around their 10% and 90% points. Its count includes its share of the bonds, so a formally empty shell has one too.", "In our tests against measurement (in arXiv:1505.05245 and arXiv:2007.11150), r²SCAN put the d states of Zn and Cd 1.6 to 3.2 eV too high.", "Energies are from the valence-band top, and states are counted down to −12 eV, or −17 for Cd 4d. A shell may have gaps between its marks, so its centre is a mean and needn't be a level. Weight in a distant band can pull a mark far out, and the centre too.", "The shares of the highest filled and the lowest empty state are means over any states that are degenerate with them. Those within 0.3 eV can differ, since a flatter band nearby can outweigh that state.", "The rest of the states lies in shells that aren't named, such as most elements' outer s, or in no orbital, as between the atoms. Most metals' empty p shells aren't projected on, so their neighbours' counts and shares take in part of that weight.", "The remaining notes are on the crystal's structure and ground state.", "In a crystal of molecules, the gap in r²SCAN+rVV10 was typically 35 to 45% narrower than by G₀W₀ in our tests."], "caution": "Some of these results are doubtful; see the notes after them.", "values": {"filled_shells": {"Cd 4d": {"electrons_per_atom": 10.0, "centre_eV": -6.39, "lower_mark_eV": -7.4, "upper_mark_eV": -4.5}, "C 2p": {"electrons_per_atom": 2.2, "centre_eV": -5.64, "lower_mark_eV": -9.9, "upper_mark_eV": -1.1}, "O 2p": {"electrons_per_atom": 4.7, "centre_eV": -3.39, "lower_mark_eV": -8.1, "upper_mark_eV": -0.8}, "N 2p": {"electrons_per_atom": 3.2, "centre_eV": -5.79, "lower_mark_eV": -10.3, "upper_mark_eV": -0.9}, "H 1s": {"electrons_per_atom": 0.5, "centre_eV": -7.49, "lower_mark_eV": -10.3, "upper_mark_eV": -4.7}}, "shares_within_0.3_eV_of_the_valence_band_top_percent": {"N 2p": 56, "C 2p": 23, "O 2p": 19, "the rest": 1}, "shares_within_0.3_eV_of_the_conduction_band_bottom_percent": {"O 2p": 42, "N 2p": 32, "C 2p": 21, "the rest": 5}, "shares_of_the_highest_filled_state_percent": {"N 2p": 60, "C 2p": 24, "O 2p": 16, "the rest": 1}, "shares_of_the_lowest_empty_state_percent": {"O 2p": 52, "N 2p": 37, "C 2p": 4, "H 1s": 1, "the rest": 6}}, "structure": {"cell": {"a": 6.857, "b": 8.019, "c": 8.865, "alpha": 110.33, "beta": 100.64, "gamma": 104.48}, "sites": [["Cd", "1a", 0, 0, 0], ["C", "2i", 0.2271, 0.9386, 0.5467], ["C", "2i", 0.2312, 0.1869, 0.7624], ["C", "2i", 0.2838, 0.1345, 0.6105], ["C", "2i", 0.3407, 0.5113, 0.8114], ["C", "2i", 0.3719, 0.2764, 0.5558], ["O", "2i", 0.0648, 0.4746, 0.3564], ["O", "2i", 0.1616, 0.3202, 0.1439], ["O", "2i", 0.1939, 0.612, 0.2069], ["O", "2i", 0.2681, 0.9376, 0.1303], ["O", "2i", 0.3715, 0.6787, 0.8944], ["O", "2i", 0.4324, 0.2515, 0.4287], ["N", "2i", 0.1378, 0.4706, 0.2369], ["N", "2i", 0.1501, 0.037, 0.7923], ["N", "2i", 0.1503, 0.8876, 0.6575], ["N", "2i", 0.2622, 0.3708, 0.8604], ["N", "2i", 0.3873, 0.4552, 0.6602], ["H", "2i", 0.0849, 0.753, 0.6487], ["H", "2i", 0.2318, 0.8358, 0.431], ["H", "2i", 0.2266, 0.4057, 0.9718], ["H", "2i", 0.3344, 0.8542, 0.0678], ["H", "2i", 0.368, 0.0404, 0.2331], ["H", "2i", 0.45, 0.5642, 0.6277]], "relaxed_in": "r²SCAN+rVV10", "starting_structure": "a measured one from the Crystallography Open Database"}, "ground_state": {"method": "r²SCAN+rVV10", "program": "our DFT code", "energy_above_hull_meV_per_atom": 288, "magnetic_order": "none"}, "notes_on_the_results": {"notes": ["What a shell has below the lowest energy that is counted, as in the 2s bands of N, O and F, is left out, so its count can be short. That limit may run through a band here, so the marks and centres of N 2p and H 1s may depend on it.", "The remaining notes are on the crystal's structure and ground state.", "Its volume ends 6% smaller than in the measured structure from which it began. The calculation leaves out thermal and zero-point expansion."]}, "run_times": {"this_property": ["Our DFT code, r²SCAN+rVV10 single point with density of states (45 atoms, 4×4×4 k-mesh, 504-point k-mesh for the density of states): 1.7 min on 16 vCPUs (AMD EPYC)."]}}